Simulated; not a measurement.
{"formula": "WMoSe4", "space_group": "Cmm2", "property": "point defect", "of": {"defect": "W on Mo's site"}, "method": {"name": "r²SCAN+rVV10 supercell at one k-point, searched from several starting structures in PBEsol, corrected for its size, and set against HSE06's band edges", "program": "VASP 6.6.1, with our DFT code for the band edges and the permittivity, and pydefect 0.10.1 for the correction", "known_error": "This sort of defect wasn't checked systematically, but donors' levels deeper than 0.1 eV were 0.4 eV from measured ones on average, and anion vacancies' 0.6 eV; formation energies were 0.5 eV off for Schottky and Frenkel pairs, nearly all in halides, and a like calculation of neutral oxygen vacancies was 0.8 eV off."}, "notes": ["Charges from +2 to −2 were calculated, in a supercell of 48 atoms whose images lie 10.1 Å apart. There, at one mean-value k-point, away from Γ, VASP relaxed twelve defect structures with PBEsol, and then, with r²SCAN+rVV10, the best at each charge that the defect held. A relaxation stops, often at its first step in the second functional, once it is predicted to gain under 4 meV more in the first or 8 meV in the second, and that gain is counted. One that runs out of steps may have up to 50 meV left. The size correction (after Kumagai and Oba) uses a static permittivity of 6.2 to 15.4 by axis.", "Where W has a partly filled d or f shell, its levels are less sure, since r²SCAN misplaces such a shell.", "An electron that might trap itself beside it wasn't sought. Only the nearest neighbours are listed, so longer bonds may be left out."], "caution": "The crystal's structure or ground state is in some doubt; see the notes after the results.", "structure": {"cell": {"a": 3.311, "b": 13.329, "c": 5.713}, "sites": [["W", "2a", 0, 0, 0], ["Mo", "2b", 0, 0.5, 0.4978], ["Se", "4e", 0, 0.1247, 0.3323], ["Se", "4e", 0, 0.3756, 0.8327]], "relaxed_in": "r²SCAN+rVV10", "starting_structure": "a calculated one from the Open Quantum Materials Database"}, "values": {"host_band_gap_eV": 1.5, "stable_charges": [0], "transition_levels": [], "formation_energy_with_fermi_level_at_valence_band_top_eV": {"0": 0.04}, "formation_energy_with_fermi_level_in_mid_gap_eV": 0.04, "growth_for_these_energies": {"favours_the_defect": "most", "chemical_potentials_from_elements_at_0_K_eV": {"W": 0.0, "Mo": -0.41}, "in_equilibrium_with": ["the phases into which the crystal would decompose, in its place", "solid W₂MoSe₆ from our own calculations"]}}, "ground_state": {"method": "r²SCAN+rVV10", "program": "our DFT code", "energy_above_hull_meV_per_atom": 6, "magnetic_order": "none"}, "notes_on_the_results": {"notes": ["Aligned by the mean electrostatic potential, HSE06's valence-band top lies 0.20 eV below r²SCAN+rVV10's, and its conduction-band bottom 0.21 eV above r²SCAN+rVV10's, whose gap is 1.08 eV with the supercell's settings. These values leave out spin–orbit coupling, which narrows the ground state's gap by 0.04 eV. Unless it is said below, a deep level stays put while those edges move, so its depth changes by that edge's shift.", "The defect is neutral at every Fermi level, with no level in the gap.", "At a charge of 0, it has 6 Se at 2.53 Å, where Mo had 6 Se at 2.53 Å.", "These energies put the crystal 6 meV per atom above its competing phases of other formulas, which is within the functional's error, so it is taken as level with them, which narrows the chemical potentials' range or fixes them.", "The remaining notes are on the crystal's structure and ground state.", "Another structure of this formula, one from the Materials Project in space group P-6m2, lies 5 meV per atom below the crystal.", "At its size, the gap in r²SCAN+rVV10 is typically 20 to 40% too narrow, by our tests, and can be under half the real one."]}, "run_times": {"this_property": ["Our DFT code, r²SCAN single point, 2 runs (6 atoms): 8 s (80 k-points) and 12 s (360 k-points) on 4 vCPUs (AMD EPYC).", "Our DFT code, r²SCAN single point with band energies, 4 runs (6 atoms): from 9 s (80 k-points, bands at 10 k-points) to 15 s (80 k-points, bands at 100 k-points) on 4 vCPUs (AMD EPYC), summing to 47 s.", "Our DFT code, HSE06 single point with band energies (6 atoms, 144 k-points, bands at 4 k-points): 81 s on 16 vCPUs (AMD EPYC).", "Our DFT code, r²SCAN DFPT Γ-point phonons, permittivity and Born charges with their ground state (6 atoms, 144 k-points, further k-points of its own for the field's response): 37 s on 16 vCPUs (AMD EPYC).", "pydefect, finite-size charge corrections, 11 runs: 2 to 3 s each on 4 vCPUs (AMD EPYC), summing to 29 s.", "Its runs, timed or not, include those on the perfect crystal, and any on an element, but not those behind its hull of competing phases."]}}